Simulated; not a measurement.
{"formula": "WMnRuAl", "space_group": "F-43m", "property": "orbital make-up of the electronic states", "method": {"name": "r²SCAN, with Löwdin's projections of the states", "program": "our DFT code", "known_error": "In our tests on 61 crystals, our DFT code and VASP agreed within 0.05 eV on a centre and 1 point on a share nine times in ten, but another choice of orbitals often changes a share by 10 to 60% of itself, and typically moves a centre by 0.1 eV, or by 0.3 for an early metal's d and 0.7 for a metal's p."}, "notes": ["Our DFT code projects the states on free atoms' orbitals, made orthogonal by Löwdin's method, and our own script averages over energy, so counts and shares are approximate.", "A shell's centre is the mean energy of the middle 80% of its filled states, over all its element's atoms, and its marks are the means around their 10% and 90% points. Its count includes its share of the bonds, so a formally empty shell has one too.", "Energies are from the Fermi level, and states are counted down to −12 eV, or −17 for W 5d and Al 3p. A shell may have gaps between its marks, so its centre is a mean and needn't be a level. Weight in a distant band can pull a mark far out, and the centre too.", "Densities of states are of both spins, and are converged to about 5%, except beside narrow peaks and in dips. Those at the Fermi level are averaged over about 0.1 eV, so beside a steep edge they take in its tail.", "The rest of the states lies in shells that aren't named, such as most elements' outer s, or in no orbital, as between the atoms. Most metals' empty p shells aren't projected on, so their neighbours' counts and shares take in part of that weight.", "These states are calculated without spin–orbit coupling, which would split W 5d."], "structure": {"cell": {"a": 5.978}, "sites": [["W", "4a", 0, 0, 0], ["Mn", "4c", 0.25, 0.25, 0.25], ["Ru", "4d", 0.75, 0.75, 0.75], ["Al", "4b", 0.5, 0.5, 0.5]], "relaxed_in": "r²SCAN", "starting_structure": "a calculated one from the Open Quantum Materials Database"}, "values": {"filled_shells": {"W 5d": {"electrons_per_atom": 4.7, "centre_eV": -3.52, "lower_mark_eV": -5.8, "upper_mark_eV": -1.7}, "Mn 3d": {"electrons_per_atom": 6.1, "centre_eV": -1.5, "lower_mark_eV": -4.0, "upper_mark_eV": -0.4}, "Ru 4d": {"electrons_per_atom": 7.4, "centre_eV": -3.35, "lower_mark_eV": -5.5, "upper_mark_eV": -1.0}, "Al 3p": {"electrons_per_atom": 2.4, "centre_eV": -3.84, "lower_mark_eV": -6.4, "upper_mark_eV": -1.4}}, "states_at_the_fermi_level_per_eV_per_atom": 0.14, "mean_states_per_eV_per_atom_in_ranges_from_the_fermi_level": {"−1.5 to 0 eV": 0.99, "−0.3 to 0 eV": 0.37, "0 to 0.3 eV": 0.092, "0 to 1.5 eV": 0.63}, "shares_at_the_fermi_level_percent": {"Mn 3d": 46, "W 5d": 26, "Ru 4d": 19, "Al 3p": 4, "the rest": 5}, "states_at_the_fermi_level_per_eV_per_atom_of_its_element": {"W 5d": 0.15, "Mn 3d": 0.26, "Ru 4d": 0.11, "Al 3p": 0.025}}, "ground_state": {"method": "r²SCAN", "program": "our DFT code", "energy_above_hull_meV_per_atom": 134, "magnetic_order": "none"}, "notes_on_the_results": {"notes": ["Within 1.5 eV of the Fermi level the density of states, per eV and atom and averaged over about 0.1 eV, is highest (2.35) at +1.30 eV. Within 1.5 eV of the Fermi level it is lowest (0.073) at +0.25 eV."]}, "run_times": {"this_property": ["Our DFT code, r²SCAN single point with density of states (4 atoms, 10×10×10 k-mesh, 19×19×19 k-mesh for the density of states): 17 s on 4 vCPUs (AMD EPYC)."]}}